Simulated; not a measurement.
{"material": "amorphous Ge₂₈Si₂₄As₈Se₄₀", "nominal_atomic_percent": {"As": 8.0, "Ge": 28.0, "Se": 40.0, "Si": 24.0}, "how_its_cells_were_made": "A learned potential (a NEP) cooled 6 melts of about 100 atoms (starting temperature 1200 K) at 0.7 K/ps, under 0.3 GPa, and another, PET-MAD, annealed them. VASP, in r²SCAN+rVV10 without spin, then relaxed each glass's atoms and volume at 0 K. The melts were cooled under a load, which was chosen to bring six trial glasses near their measured densities. So fast a quench leaves more disorder than a real glass has, and the composition may really crystallise or unmix.", "cell": "Number 1 of 6. One cell's values scatter about the glass's.", "atoms_in_the_cell": {"As": 8, "Ge": 28, "Se": 40, "Si": 24}, "structure": {"method": "A learned potential's quench, last relaxed in r²SCAN+rVV10 by our DFT code.", "cubic_cell_side_angstrom": 13.796, "positions_angstrom": {"As": [[9.79, 9.45, 5.81], [9.67, 8.54, 3.58], [9.58, 12.65, 12.13], [6.61, 6.89, 2.29], [5.89, 10.99, 11.52], [3.49, 1.89, 0.9], [10.9, 2.54, 3.55], [0.44, 13.74, 2.46]], "Ge": [[6.45, 13.12, 2.81], [6.79, 10.66, 7.78], [8.06, 11.18, 5.64], [9.0, 0.9, 13.43], [4.69, 0.33, 13.07], [7.47, 7.07, 5.69], [12.75, 3.15, 0.13], [6.68, 10.72, 3.62], [11.62, 9.74, 2.55], [10.51, 0.47, 8.36], [6.52, 1.67, 8.68], [3.45, 0.79, 10.68], [10.93, 1.77, 1.12], [8.36, 6.69, 8.16], [6.88, 13.51, 0.41], [11.52, 13.15, 5.09], [3.66, 11.85, 5.54], [0.9, 1.61, 0.73], [9.07, 13.47, 5.89], [11.01, 9.56, 0.09], [4.52, 1.04, 3.01], [11.91, 10.64, 5.13], [11.82, 0.23, 2.81], [11.67, 11.93, 13.53], [8.56, 9.46, 0.05], [9.46, 3.65, 9.85], [4.57, 9.78, 4.33], [8.63, 13.69, 10.02]], "Se": [[2.15, 11.21, 10.94], [5.52, 2.71, 6.72], [3.23, 5.49, 2.0], [3.75, 12.2, 0.48], [10.16, 4.89, 12.46], [0.94, 3.55, 4.23], [1.39, 3.75, 11.26], [7.48, 5.1, 9.76], [10.24, 5.68, 1.66], [4.83, 13.38, 8.8], [2.09, 7.58, 5.74], [10.39, 11.89, 2.0], [3.08, 1.07, 4.95], [0.67, 10.24, 0.15], [12.95, 4.17, 8.13], [8.63, 5.04, 4.99], [2.74, 5.09, 8.03], [12.19, 6.09, 4.98], [5.94, 3.01, 3.1], [8.12, 1.97, 11.33], [8.3, 9.21, 9.06], [4.82, 2.91, 10.25], [10.6, 6.68, 9.08], [9.35, 2.54, 7.71], [1.38, 11.33, 4.62], [8.17, 0.63, 3.84], [2.88, 10.63, 7.76], [13.29, 0.58, 6.16], [5.31, 5.96, 5.87], [2.02, 1.69, 8.18], [13.05, 9.43, 6.89], [3.17, 9.17, 2.49], [4.61, 7.81, 13.22], [4.93, 7.84, 9.64], [6.11, 4.3, 13.4], [11.98, 1.18, 10.34], [1.45, 7.48, 11.37], [12.45, 9.81, 10.68], [0.1, 6.72, 0.95], [0.79, 0.17, 12.59]], "Si": [[0.83, 1.26, 4.38], [7.96, 7.7, 12.26], [12.61, 4.19, 3.69], [9.97, 6.83, 11.34], [1.18, 3.71, 9.0], [6.67, 8.92, 10.71], [4.35, 7.99, 5.85], [7.71, 9.0, 2.25], [1.38, 9.69, 6.16], [3.85, 3.12, 8.16], [6.48, 6.56, 13.68], [4.77, 9.22, 7.81], [7.67, 11.54, 13.02], [12.48, 5.04, 1.56], [1.86, 12.01, 13.07], [4.73, 3.9, 1.39], [13.43, 6.61, 12.48], [6.62, 12.23, 9.64], [12.93, 4.35, 11.87], [4.39, 7.47, 1.67], [0.7, 9.62, 11.7], [10.2, 6.23, 3.89], [11.87, 3.39, 10.03], [11.71, 8.15, 12.12]]}}, "density": {"method": "The volume that VASP's r²SCAN+rVV10 gave after the learned potential's quench.", "known_error": "It was about 4% under the measured density in 32 chalcogenide glasses and films.", "g_per_cm3": 4.09}, "thermal_conductivity": {"method": "Calculated by the harmonic theory of Allen and Feldman, in r²SCAN+rVV10 without spin, by our plane-wave PAW DFT code. That relaxed the cell's atoms again at its volume, to 0.003 eV/Å, and found its force constants by perturbation theory, at 300 eV and Γ. They were interpolated to 4×4×4 wavevectors, with the long-ranged forces of the Born charges. A mode's diffusivity sums its couplings to the others by the heat flux, and we gave that sum's delta function a Gaussian's standard deviation of 0.53 meV, which is four spacings of the lower half of the modes. The modes have Bose–Einstein statistics, and the structure is frozen at every temperature. Anharmonicity, the long free paths of sound waves, any electrons' heat and a film's interfaces are left out.", "known_error": "It usually reads low, and it failed its check on changes. For about 35 chalcogenide glasses and films at room temperature, it gave a median of about 0.75 of the measured value, and 0.6 to 1.15 for eight in ten. Most bulk selenides read about 0.7, as did Ge₂Sb₂Te₅, the best-measured film, while one laboratory's films and two Te-rich glasses mostly read high. It followed the changes among bulk Ge–Ga–Se glasses, but among like tellurides it did worse than assuming none. Other temperatures are unchecked, and many such glasses soften or crystallise below 600 K.", "at_300_k_w_per_m_k": 0.2, "along_x_y_and_z_at_300_k_w_per_m_k": [0.216, 0.218, 0.166], "by_temperature_w_per_m_k": {"100 K": 0.172, "150 K": 0.187, "200 K": 0.194, "250 K": 0.198, "300 K": 0.2, "400 K": 0.202, "500 K": 0.204, "600 K": 0.204}}, "dielectric_response": {"method": "Perturbation theory in r²SCAN+rVV10 by our DFT code, on one shifted k-point, with the ions' part from the harmonic modes at Γ. One soft mode can dominate that part in a cell.", "known_error": "These weren't checked against measurements, and defect levels in a quenched cell's gap can inflate them. In 99 chalcogenide cells the electronic constant was a median 6% above that of a method in VASP, and the static one 9%. In this cell, the program warned that the k-points may be too few for this response.", "electronic_dielectric_constant": 10.1, "static_dielectric_constant": 14.8, "mean_born_charges_e": {"As": -0.99, "Ge": 1.19, "Se": -1.68, "Si": 1.74}}, "run_times": ["r²SCAN+rVV10 relaxation, perturbation theory with a field and Allen–Feldman sums in our DFT code (100 atoms): 945 s on 16 vCPUs (AMD EPYC)."]}